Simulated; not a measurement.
{"formula": "Ba8Sn2Sb", "space_group": "C2/m", "property": "Bader charges", "method": {"name": "r²SCAN, with Bader's analysis of the density", "program": "our DFT code", "known_error": "In our tests on over 100 crystals, our DFT code's and VASP's mean charges of an element differed by 0.01 e in the median, and by about 0.3 e at most, in perchlorates, where our DFT code's match a calculation with all the electrons."}, "notes": ["Sites are numbered by element in the order of the structure's list, and are given only where an element's atoms differ by 0.05 e or more.", "A Bader charge is not an oxidation state: in a salt it's usually smaller, and in an alloy it also counts how the atoms share the space.", "Our own script averages the atoms' charges, and gives any maximum of the density on a bond between two like atoms of a non-metal or metalloid to those atoms.", "The values leave out spin–orbit coupling."], "caution": "Some of these results are doubtful; see the notes after them.", "values": {"mean_charges_e": null}, "structure": {"cell": {"a": 23.554, "b": 5.717, "c": 8.063, "beta": 104.57}, "sites": [["Ba", "4i", 0.093, 0, 0.4382], ["Ba", "4i", 0.165, 0, 0.9905], ["Ba", "4i", 0.2754, 0, 0.6703], ["Ba", "4i", 0.4621, 0, 0.1959], ["Sn", "4i", 0.3187, 0, 0.2687], ["Sb", "2a", 0, 0, 0]], "relaxed_in": "r²SCAN", "starting_structure": "a calculated one from the Alexandria database"}, "ground_state": {"method": "r²SCAN", "program": "our DFT code", "energy_above_hull_meV_per_atom": 60, "magnetic_order": "ferromagnetic", "kind_of_order_is_decided_in_this_method": false}, "notes_on_the_results": {"notes": ["A run for this analysis departs from the ground state's: a moment differs by 0.90 μB. So one of the two isn't converged, or they are in different states. For that reason its figures, which follow, don't count as the crystal's values.", "Bader charges, in e, as each element's mean: Ba +0.83, Sn −2.26 and Sb −2.09.", "Where an element's atoms differ, their charges by site are: Ba1 +0.64, Ba2 +0.98, Ba3 +0.78 and Ba4 +0.90.", "The atoms' regions have mean volumes, in Å³, of: Ba 41.8, Sn 63.7 and Sb 63.5.", "The remaining notes are on the crystal's structure and ground state.", "The magnetic order is undecided, since a rougher run with opposed spins, which are slight within the atomic spheres, ended near or below parallel spins and wasn't followed up. DFT often gives a metal weak moments that the real one lacks, so this one's may not be real."]}, "run_times": {"this_property": ["Our DFT code, r²SCAN single point with Bader charges (11 atoms, 200 k-points, spin-polarised): 8.3 min on 16 vCPUs (Intel Xeon)."]}}